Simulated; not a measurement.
{"formula": "KIr(PO4)2", "space_group": "C2/m", "property": "magnetic ground state among collinear orders", "method": {"name": "r²SCAN", "program": "The DFT code, and the DFT code for spin–orbit coupling, in r²SCAN's locally collinear form", "known_error": "On insulators without a U in our tests, it told rightly whether a magnet has a net moment or is an antiferromagnet in 124 of 135, missed measured ordered moments by 0.4 μB on average, and gave an order to 9 of 22 that really have none. Its competing phases and elements may have used any of our builds. Put on one zero, their energies agreed within 0.13 meV per atom in nine of ten, but about one magnetic run in fifty ended in another state."}, "notes": ["The moments are spins alone, and a site's is that within a sphere whose radius is about 0.4 of its atom's shortest bond. That holds only a third to three quarters of a 4d or 5d ion's spin.", "A label such as O1 counts that element's sites, in the structure's order.", "The values with spin–orbit coupling rest on a further run, with no atom moved and the spins started along c. All the others leave it out.", "The ground state's two gaps alone don't show whether spin–orbit coupling has inverted the bands.", "With spin–orbit coupling a gap in r²SCAN is usually too narrow, unless the bands are inverted, so it needn't be nearer the real one than the gap without.", "The magnetic orders were compared without spin–orbit coupling, which is strong on Ir, and can change which is lowest."], "caution": "Some of these results are doubtful; see the notes after them.", "values": {"magnetic_order": "antiferromagnetic", "kind_of_order_is_decided_in_this_method": true, "net_moment_μB_per_formula_unit": 0.0, "site_moments_μB": {"Ir": [0.71, -0.71], "O1": [0.09, -0.09], "O3": [0.07, -0.07]}, "with_spin_orbit": {"sizes_of_spin_moments_μB": {"Ir": 0.62}}, "without_it_on_the_same_k_points": {"sizes_of_spin_moments_μB": {"Ir": 0.72}}, "list_of_orders": [{"order": "the ground state's order (spins opposed in half of the Ir–Ir pairs at 4.77 Å and all at 7.97 Å)", "energy_meV_per_magnetic_atom": -65}, {"order": "spins opposed in half of the Ir–Ir pairs at 4.77 Å and none at 7.97 Å", "energy_meV_per_magnetic_atom": -65}, {"order": "spins opposed in all of the Ir–Ir pairs at 4.77 Å and none at 7.97 Å", "energy_meV_per_magnetic_atom": -16.8}, {"order": "spins opposed in all of the Ir–Ir pairs at 4.77 Å and all at 7.97 Å", "energy_meV_per_magnetic_atom": -16.6}, {"order": "parallel spins", "energy_meV_per_magnetic_atom": 0}]}, "structure": {"cell": {"a": 8.03, "b": 5.199, "c": 7.958, "beta": 94.89}, "sites": [["K", "2a", 0, 0, 0], ["Ir", "2c", 0, 0, 0.5], ["P", "4i", 0.3702, 0, 0.6952], ["O", "4i", 0.242, 0, 0.5366], ["O", "4i", 0.3071, 0, 0.8641], ["O", "8j", 0.0141, 0.2603, 0.3252]], "relaxed_in": "r²SCAN", "starting_structure": "a calculated one, made by putting other elements into a structure from the Materials Project or the Crystallography Open Database and relaxing it with the learned potential PET-OMat"}, "ground_state": {"method": "r²SCAN", "program": "The DFT code, and the DFT code for spin–orbit coupling, in r²SCAN's locally collinear form", "energy_above_hull_meV_per_atom": 8}, "notes_on_the_results": {"notes": ["By their coarse meshes of k-points, the list's energies can be several meV off.", "Spins are opposed in half of the Ir–Ir pairs at 4.78 Å and in all at 5.20 Å. The spins form alternating (1 1 −1) layers, 3.9 Å apart.", "This is the lowest state found from seven collinear starts. The list's distances and energies, per Ir, are from rougher runs with fewer k-points, on the structure relaxed from parallel spins. With the two compared states relaxed and with the full k-points, this state lies 70 meV per Ir below parallel spins. The list leaves out further states, from 0.0 up. In the list, the state at 0 is a metal.", "In its magnetic order, a distortion strains the crystal by up to 0.2% and shifts atoms by up to 0.01 Å, which is averaged out in the structure that is given.", "Without a U, the gap in r²SCAN of a compound with moments on an open d shell can be several times too narrow.", "By the formula's charges, its Ir has four 5d electrons, and in an octahedron spin–orbit coupling usually leaves such an ion with no moment (J = 0). So the real crystal may well have no moments on Ir, and no order of them. In our tests K₂OsBr₆ and Ba₂YIrO₆ kept their moments even with the coupling, though both are really non-magnetic (Warzanowski et al., doi:10.1103/PhysRevB.108.125120, 2023; and Hammerath et al., arXiv:1707.06027, 2017).", "The two runs' gaps are 0.26 eV with the coupling and 0.44 eV without it. The gap with the coupling is given as it stands, so its difference from the ground state's own gap includes the change of PAW data. The spins' common axis was held where it started, and another may be lower in energy.", "With spin–orbit coupling, Ir's spin density can point many ways within each atom, and r²SCAN has no unique form for that. The run with it takes the locally collinear form, which follows the spin's direction at each point. The gap and Ir's spin can depend strongly on that choice, and on the code. The projected form, which is the DFT code's default and takes only the spin along one axis, tends to give narrower gaps, and the multicollinear form wider ones. None is known to be the most accurate.", "The integral of the spin density's size, whatever its direction, is 1.57 μB per formula unit with the coupling and 1.73 without it."]}}